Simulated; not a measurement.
{"formula": "BaZrO3", "space_group": "Pm-3m", "property": "lattice thermal conductivity", "of": {"temperature_K": 300}, "method": {"name": "harmonic phonons by finite displacements in r²SCAN", "program": "Our DFT code for the forces and phonopy 4.13 for the interpolation, with our own scripts for the force constants and sums", "known_error": "In our tests of r²SCAN, 11 of 136 crystals with a measured structure had an imaginary mode, and in 7 crystals whose lowest mode was at 20i to 73i cm⁻¹, VASP's lay within 9 cm⁻¹ of it."}, "notes": ["The remaining notes are on the crystal's structure and ground state.", "The gap in r²SCAN is typically 20 to 30% too narrow, by our tests."], "caution": "Some of these results are doubtful; see the notes after them.", "values": {"conductivity_W_per_m_K": null}, "structure": {"cell": {"a": 4.205}, "sites": [["Ba", "1a", 0, 0, 0], ["Zr", "1b", 0.5, 0.5, 0.5], ["O", "3c", 0, 0.5, 0.5]], "relaxed_in": "r²SCAN", "starting_structure": "a measured one from the Crystallography Open Database"}, "measured": ["The measured thermal conductivity of the lattice is 7.5 W/(m K), at 300 K, by the flash method, on a single crystal (Tachibana et al., Applied Physics Express, 2024).", "Defects scatter too, so a real sample's value tends to lie below a perfect crystal's."], "ground_state": {"method": "r²SCAN", "program": "our DFT code", "energy_above_hull_meV_per_atom": 0, "magnetic_order": "none"}, "notes_on_the_results": {"notes": ["No conductivity was calculated, since the Boltzmann equation needs every phonon to be real.", "There are imaginary modes at 1 of the 14 wavevectors that were calculated. The lowest calculated mode is 22i cm⁻¹ at R. It has 100% of its kinetic energy on O. O moves furthest. So the crystal would probably distort at 0 K, unless zero-point motion prevents it. Heat can make such a structure stable, which harmonic phonons can't show."]}, "run_times": {"this_property": ["Our DFT code, r²SCAN single point, 25 runs: from 2 s (5 atoms, 128 k-points) to 91 s (20 atoms, 32 k-points) on 4 vCPUs (Intel Xeon), summing to 16 min.", "Our DFT code, r²SCAN single point, 14 runs (40 atoms, 16 k-points): 18 s to 1.7 min each on 16 vCPUs (Intel Xeon), summing to 9.5 min.", "Our DFT code, r²SCAN DFPT permittivity and Born charges with their ground state (5 atoms, 128 k-points, 128-point k-mesh for the field's response in a reduced basis): 31 s on 4 vCPUs (Intel Xeon).", "phonopy, phonon spectrum and thermal properties from given force constants (5 atoms): 4 s on 4 vCPUs (AMD EPYC).", "phonopy, phonon density of states from given force constants (5 atoms): 5 s on 4 vCPUs (Intel Xeon).", "Together these used 3.6 vCPU-hours."]}}